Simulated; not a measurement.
{"step": "SiCl2CH3* → SiClCH3* + Cl*", "face": "TiSi(210)", "about": "Part of a network of reactions for the thermal atomic layer deposition of TiSi on itself. The slab was cut from the crystal at rev-vdW-DF2's lattice (a = 6.520, b = 3.632, c = 4.994 Å), and is 8.2 Å thick, with its lowest 56% of atoms held and Si outermost. In rev-vdW-DF2 it had the lowest surface energy of 38 endings of 9 low-index faces that aren't polar, each in its smallest cell, at chemical potentials midway between those of the film's equilibria with its two neighbouring solids. In rev-vdW-DF2's tests of this slab with Cl, CO and an adatom, a finer k-mesh than the energies' moved an energy of adsorption by up to 0.005 eV (0.3%), a wider cell (where the site was the same) by 0.006 eV (0.4%), and more held layers by 0.03 eV (1.6%), where the percentages are of those energies' mean size.", "method": "Plane-wave PAW DFT in our DFT code. rev-vdW-DF2 made the structures and vibrations, from starts that learned potentials proposed, and r²SCAN+rVV10, optB88-vdW and RPBE are single points on those structures. optB88-vdW is close kin to rev-vdW-DF2, so their agreement shows little, and RPBE has no dispersion, so it binds large fragments too weakly. A star marks what is adsorbed. Each fragment is alone in its cell on a clean face, where a film that grows is crowded and rough. Energies are electronic, with no zero-point energy unless they say so. The slab is Ti32Si32, with its lowest 36 atoms held, in a cell of 0.97 nm² by 25 Å, with a dipole correction. Its k-mesh is 2×2 shifted for structures and 3×3 shifted for energies, which are extrapolated from a Gaussian smearing of 0.2 eV. Each energy had a search for lower electronic states. rev-vdW-DF2's also tested for a magnet, and the other methods have spin only where it found one. Wavenumbers are with the slab held still, so by the reduced mass the stretch of a bond to one of its atoms is too low, by up to about half where that atom is much the lighter. Reactants and products are each at their lowest found, and apart, from runs that aren't among those timed here. Atoms count as bonded within 1.22 times the sum of their covalent radii plus 0.1 Å, and hollows of different stacking aren't told apart.", "search": "The learned potential PET-MAD began 18 scans and 40 guesses with the bonds half made, and refined the lowest, which it also tried at 24 other places. Another learned potential climbed from 32 copies of the lowest tops. DFT tried 2 of the lowest paths, and a lower one may exist. Moves between sites and conformers are taken to be faster than the step. One calculator jumped between all these structures, which is the likely cause of any warning on its trajectory's energy.", "known_errors": ["Against 15 barriers of small molecules on Ru, Rh, Ir and NiAl, derived from measurements (three are those of functionals that match molecular beams, one of them RPBE), the mean absolute error was 0.41 eV (46% of the mean size) in rev-vdW-DF2, 0.50 (55%) in r²SCAN+rVV10, 0.35 (39%) in optB88-vdW and 0.16 (18%) in RPBE. On average rev-vdW-DF2 put the 7 from the gas 0.56 eV (77%) too low, the 5 splittings on the surface 0.29 eV (31%) too low and the 3 recombinations 0.28 eV (22%) too high. In rev-vdW-DF2, 29 differences between them of over 0.2 eV (0.87 on average) were 58% off, and 86% had the right sign. So rev-vdW-DF2 missed our pass mark (0.2 eV and 25%, with differences under 50% off and 85% right in sign). RPBE met it. Trends between faces are barely tested. No measured case had a halogen, a precursor or a large ligand, or was on Mo or a silicide.", "A random 162 steps were searched again on PET-MAD alone, about three times as hard and from another seed. In rev-vdW-DF2 its top was over 0.1 eV lower (about 14% of a typical barrier) in 24, and that much higher in 11. Only 10 of the lower ones were converged saddles that lead to the products, and those were at most 0.5 eV lower.", "As a test of the program alone, VASP made r²SCAN+rVV10 single points on the same structures for 1099 steps of smaller fragments without spin. Its barriers differed from our DFT code's by a mean 0.004 eV (0.6% of their mean size), and by at most 0.03."], "outcome": "The top is a saddle that was converged on DFT's forces, with a negative curvature along its mode. DFT relaxations from its two sides gave the structures before and after it. Those could stop at 0.05 eV/Å, so either may be a shelf and no true minimum.", "top_above_the_reactants_eV": {"rev-vdW-DF2": 0.12, "r²SCAN+rVV10": 0.17, "optB88-vdW": 0.11, "RPBE": 0.12, "range": "0.06 eV, 46% of their mean size (0.06 eV without RPBE)"}, "reaction_energy_eV": {"rev-vdW-DF2": 0.02, "r²SCAN+rVV10": 0.02, "optB88-vdW": -0.01, "RPBE": -0.11, "range": "0.13 eV, of values near zero (0.03 eV without RPBE)", "signs": "too near zero to tell"}, "rates": {"about": "By transition-state theory, at kT/h over the highest in free energy of the top and the two sides, with no tunnelling, diffusion or count of equivalent paths. Where two fragments meet, a constant is per site, and is to be multiplied by both coverages. The adsorbate's atoms vibrate harmonically on a rigid slab, with imaginary modes and those under 50 cm⁻¹ raised to that, which understates the entropy of what is loosely bound.", "°C": [200, 300, 400], "forward": {"rev-vdW-DF2_zero_point_change_to_the_top_eV": -0.02, "rev-vdW-DF2_prefactor_over_the_top_at_300_°C_per_s": "1.0e+13", "log10_rate_constant_per_s": {"rev-vdW-DF2": [11.8, 12.1, 12.2], "r²SCAN+rVV10": [11.4, 11.7, 11.9], "optB88-vdW": [12.0, 12.2, 12.3], "RPBE": [11.9, 12.1, 12.3], "range": [0.6, 0.5, 0.4], "range_without_RPBE": [0.6, 0.5, 0.4]}}, "backward": {"rev-vdW-DF2_zero_point_change_to_the_top_eV": -0.01, "rev-vdW-DF2_prefactor_over_the_top_at_300_°C_per_s": "3.8e+12", "log10_rate_constant_per_s": {"rev-vdW-DF2": [11.5, 11.7, 11.9], "r²SCAN+rVV10": [11.1, 11.4, 11.6], "optB88-vdW": [11.4, 11.6, 11.8], "RPBE": [10.2, 10.7, 11.0], "range": [1.3, 1.0, 0.9], "range_without_RPBE": [0.4, 0.3, 0.3]}}}, "in_rev-vdW-DF2": {"apart": {"SiCl2CH3*": "Si to 1 Ti; Cl to 1 Ti (×2)", "SiClCH3*": "Si to 1 Si and 2 Ti; Cl to 1 Ti", "Cl*": "Cl to 1 Ti"}, "along_the_path": {"before": {"eV_against_the_top_on_the_structures_mesh": -0.13, "parting_Si5–Cl6_Å": 2.28, "bonded": "Si to 1 Ti; Cl to 1 Ti (×2)"}, "top": {"eV_against_the_top_on_the_structures_mesh": 0.0, "parting_Si5–Cl6_Å": 2.88, "bonded": "Si to 2 Ti; Cl to 1 Ti (×2)"}, "after": {"eV_against_the_top_on_the_structures_mesh": -0.19, "parting_Si5–Cl6_Å": 4.17, "bonded": "Si to 1 Si and 2 Ti; Cl to 1 Ti (×2)"}}, "at_the_top": {"bonds_to_the_slab_Å": {"Si5–Ti(s)": [2.43, 3.13], "Cl6–Ti(s)": [2.37], "Cl7–Ti(s)": [2.54]}, "own_bonds_Å": {"C1–H2": 1.1, "C1–H3": 1.1, "C1–H4": 1.1, "C1–Si5": 1.88, "Si5–Cl7": 2.25}, "bader_charge_e": -0.82, "bader_charges_e": {"C1": -0.72, "H2": 0.04, "H3": 0.03, "H4": 0.04, "Si5": 1.14, "Cl6": -0.63, "Cl7": -0.72}, "work_function_eV": {"clean": 4.59, "with_it": 4.63}, "d_band_centre_of_the_bonded_atoms_when_clean_eV": 1.03, "largest_move_of_a_slab_atom_Å": 0.3, "wavenumbers_cm-1": "106i 42 71 80 100 126 147 165 190 241 261 337 672 713 765 1209 1385 1391 2945 3025 3039", "structure_Å": "C1 0.00 0.00 3.18; H2 -0.48 -0.56 3.99; H3 1.06 -0.29 3.11; H4 -0.07 1.08 3.40; Si5 -0.83 -0.35 1.52; Cl6 -1.07 -3.14 2.20; Cl7 -2.94 0.05 2.18; Ti(s) -0.29 -0.44 -0.84; Ti(s) -3.14 0.82 -0.23; Ti(s) -0.90 -3.54 -0.13"}}, "run_times": ["a search for a fragment's poses with the learned potential PET-MAD (71 atoms): 278 s on 16 vCPUs (Intel Xeon).", "a search for a step's saddles with the learned potential PET-MAD (71 atoms): 319 s on 16 vCPUs (Intel Xeon).", "rev-vdW-DF2 search for a saddle and its ends in our DFT code, with the learned potential PET-MAD choosing the steps (71 atoms): 932 s on 16 vCPUs (Intel Xeon).", "rev-vdW-DF2 relaxation of a slab in our DFT code (64 atoms): 52 s on 16 vCPUs (Intel Xeon).", "rev-vdW-DF2 single point on a slab in our DFT code, with a search for lower electronic states, 3 runs (64 to 71 atoms): 60 to 723 s each on 16 vCPUs (AMD EPYC, Intel Xeon).", "r²SCAN+rVV10 single point on a slab in our DFT code, with a search for lower electronic states, 2 runs (64 to 71 atoms): 219 to 346 s each on 16 vCPUs (Intel Xeon).", "optB88-vdW single point on a slab in our DFT code, with a search for lower electronic states, 2 runs (64 to 71 atoms): 72 to 121 s each on 16 vCPUs (Intel Xeon).", "RPBE single point on a slab in our DFT code, with a search for lower electronic states, 2 runs (64 to 71 atoms): 32 to 33 s each on 16 vCPUs (AMD EPYC, Intel Xeon).", "searches for saddles and their ends with a learned potential, and not DFT (71 atoms): 27 s on one shared H100.", "rev-vdW-DF2 force constants of an adsorbate by finite differences in our DFT code, 2 runs (71 atoms): 287 to 321 s each on 16 vCPUs (AMD EPYC)."]}